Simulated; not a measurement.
{"material": "amorphous SiO₂/largely crystalline HfO₂ with an oxide layer of 75% W and 25% Yb", "family": "dipole layers between amorphous silica and largely crystalline hafnia", "design": {"dopant": "W", "codopant": "Yb", "share": 25}, "added_cations_1e14_per_cm2": {"W": 5.44, "Yb": 1.81}, "method": "Learned potentials made this structure. NEP89 quenched the two films, and PET-MAD relaxed them, and then, with every mass set to 25 u, melted the middle of the stack at 5000 K, held it at 3200 K for 4.5 ps, cooled it to 1400 K in 9 ps and then to 100 K, and relaxed it. r²SCAN in VASP at 420 eV (PAW, Γ point, dipole correction) then relaxed it for up to 12 steps, towards 0.12 eV/Å. Atoms tagged 0 stayed where the potentials put them, and those tagged 2 moved as one body. A threshold shift is the vacuum step of a blank, which is the same stack with a layer of HfO₂, less this stack's. The learned potential is poor for open 4f shells, so it melted Lu in place of Yb, and only the DFT relaxation tells the two apart. There Yb is trivalent, with its 4f electrons held in the core, so their levels are left out of the gap. Our DFT code has no PAW file of Eu, Gd or Yb with 4f in the core, so VASP calculated these cells. The undoped ones are our DFT code's.", "check_against_measurements": "This method missed its check: for six elements, differences between mean shifts were 0.32 V off, where 0.25 was allowed and predicting no change gives 0.44. That supports a large change's direction, and not its size. The other quantities are unchecked. No measured shift was compared for W. No measured shift was compared for Yb.", "limits": "There is no silicon channel, gate metal or fixed charge, and the layer was put at the interface by hand. The potentials have no explicit long-range electrostatics. PET-MAD's energies favour large dipoles more than r²SCAN's do, so it probably exaggerates differences between layers. The slab's free faces can set its gap. The melt's height is fixed by an assumed volume for each oxide, which the added thickness mostly repeats.", "note": "This is one small glass. Its step scatters from glass to glass by 0.6 to 1.2 V, depending on the layer, so only the mean of many is a prediction. A state's shares are of its weight inside VASP's PAW spheres, and another division would give other shares.", "zero_of_the_shifts": "The blank only adds HfO₂ to HfO₂, which should shift nothing, yet its vacuum step lies 0.26 ± 0.05 V from that of the stack with no layer, for an unknown cause. So the zero of these shifts is unsure by about that much, and those from the blank were mostly more negative than the measured ones. This layer's mean shift is negative from the blank and positive from the stack with no layer, so the calculation doesn't show which way it moves a threshold.", "threshold_shift_of_all_cells_V": {"mean": -0.183, "standard_error": 0.09, "cells": 126, "mean_from_the_stack_with_no_layer": 0.083}, "r2SCAN": {"vacuum_step_hafnia_less_silica_eV": -1.381, "slab_gap_eV": 2.791, "highest_filled_state_shares": {"Si": 0.0, "O": 0.9, "Hf": 0.01, "Yb": 0.08, "W": 0.01}, "lowest_empty_state_shares": {"Si": 0.0, "O": 0.19, "Hf": 0.1, "Yb": 0.0, "W": 0.71}, "threshold_shift_V": -0.037, "largest_force_left_eV_per_angstrom": 0.706, "dopants": {"W": {"effective_coordination_number": 4.55, "oxygen_bond_angstrom": 1.848, "share_of_its_oxygens_on_Si": 0.17, "share_of_its_oxygens_on_Hf": 0.6}, "Yb": {"effective_coordination_number": 5.16, "oxygen_bond_angstrom": 2.178, "share_of_its_oxygens_on_Si": 0.5, "share_of_its_oxygens_on_Hf": 0.0}}, "Si_O_Si_bridges": 43, "oxygens_on_one_Si": 10, "O_O_bonds": 0}, "structure_from_the_learned_potentials": {"cell_angstrom": [10.5, 10.5, 30.0], "elements": "Si O O Si Si Si Si O O Si Si O Si O O O O O O Si O O Si O O O O Si O Si O Si O O O O O O Si O O O Si O Si O Si Si O Si O Si Si O O Si O O O O O O O Si O Si O O O O O O O O O Hf Hf Hf O O O Hf O Hf O Hf O Hf Hf Hf O O O Hf O O Hf Hf O O Hf Hf O O O Hf O O Hf O O Hf O O O O O Hf Hf O O Hf O O Hf O O Hf Hf O O O O O O O O O O O Hf O O O O O O O O O O O O O O O Yb W W W O W O O W O O O W O O O Yb", "tags": "00011000001101010111011001100101111101110100111110001101111001001010101012121222221222212211211211212121112211121121212211221222211121121121112211111111111111111111111111111", "positions_angstrom": [[0.76, 0.581, 5.745], [4.452, 4.374, 7.911], [8.65, 3.185, 6.634], [3.938, 2.41, 10.991], [10.087, 4.66, 10.388], [4.683, 7.5, 6.445], [5.706, 1.906, 5.838], [0.191, 9.733, 6.452], [2.17, 0.05, 5.093], [8.631, 1.666, 6.045], [6.246, 7.006, 10.406], [4.679, 6.978, 10.088], [9.533, 9.768, 7.594], [8.59, 4.774, 15.884], [4.379, 6.017, 5.832], [0.254, 3.452, 11.28], [1.183, 1.844, 6.67], [2.342, 9.823, 13.112], [8.891, 5.333, 11.244], [6.664, 2.038, 11.989], [5.341, 3.475, 5.573], [5.615, 9.997, 9.072], [7.549, 4.772, 11.91], [3.704, 10.429, 7.348], [3.813, 7.754, 7.8], [4.233, 9.747, 11.269], [0.668, 5.869, 10.423], [9.352, 4.511, 7.238], [2.787, 3.875, 5.934], [0.693, 3.356, 12.9], [4.206, 8.718, 5.454], [7.182, 4.691, 15.103], [10.162, 9.982, 9.023], [7.439, 4.792, 13.504], [6.59, 0.613, 11.219], [9.495, 0.241, 11.511], [7.197, 1.58, 5.295], [6.555, 8.48, 11.038], [3.22, 4.327, 8.97], [6.397, 5.783, 11.418], [8.646, 0.603, 7.288], [3.545, 3.879, 10.483], [1.56, 3.396, 6.882], [2.054, 3.38, 8.427], [3.37, 7.169, 9.211], [2.263, 3.449, 13.284], [1.076, 7.285, 11.012], [2.77, 10.324, 11.636], [2.274, 7.927, 10.111], [7.62, 7.162, 7.593], [9.89, 1.242, 5.052], [4.726, 0.668, 8.378], [5.76, 9.838, 10.685], [2.965, 1.442, 11.888], [8.622, 8.436, 7.59], [10.456, 9.911, 10.587], [7.16, 6.803, 9.094], [4.145, 1.549, 9.616], [5.14, 2.584, 12.044], [9.582, 4.357, 8.834], [0.354, 4.46, 6.603], [10.363, 8.334, 11.039], [4.675, 0.869, 5.118], [4.265, 4.461, 6.287], [1.541, 10.32, 10.628], [3.661, 10.243, 5.723], [2.636, 5.795, 8.883], [8.454, 5.859, 7.009], [0.808, 6.865, 15.118], [5.608, 1.663, 7.455], [7.45, 3.26, 11.278], [6.298, 7.531, 6.706], [4.754, 1.524, 21.26], [6.505, 1.538, 24.946], [4.271, 0.065, 19.11], [5.067, 1.537, 23.42], [5.742, 1.361, 19.138], [10.322, 5.032, 23.416], [6.179, 10.286, 23.133], [8.95, 5.031, 24.884], [3.653, 6.792, 22.94], [10.317, 1.537, 23.417], [7.179, 3.019, 19.591], [5.064, 8.538, 23.426], [3.651, 10.29, 22.938], [7.652, 10.286, 24.518], [8.911, 3.277, 22.932], [3.702, 6.777, 20.626], [7.655, 6.785, 24.518], [7.655, 3.282, 24.516], [4.563, 8.575, 21.301], [0.614, 5.644, 17.423], [3.693, 8.542, 24.898], [0.895, 5.175, 19.428], [10.428, 4.552, 13.666], [8.905, 6.787, 22.933], [3.422, 10.228, 20.811], [8.505, 9.969, 20.889], [1.253, 8.537, 24.945], [10.083, 5.049, 21.281], [2.402, 6.787, 24.522], [8.731, 3.441, 20.805], [6.188, 3.285, 23.125], [2.636, 6.241, 18.82], [7.31, 5.88, 18.284], [3.431, 3.328, 20.897], [0.938, 3.285, 23.125], [6.51, 5.033, 24.946], [0.738, 1.768, 19.689], [4.244, 7.279, 16.918], [10.123, 8.534, 21.356], [2.404, 3.285, 24.519], [0.212, 1.193, 17.826], [2.161, 8.221, 20.565], [0.931, 6.787, 23.132], [1.219, 8.455, 17.848], [0.929, 10.288, 23.132], [6.099, 4.778, 19.487], [2.4, 10.288, 24.522], [8.945, 8.537, 24.888], [5.2, 6.687, 19.257], [2.269, 6.962, 16.892], [3.695, 1.537, 24.894], [3.66, 3.283, 22.936], [10.45, 5.057, 15.582], [6.18, 6.788, 23.134], [1.258, 5.034, 24.945], [10.316, 8.538, 23.418], [5.071, 5.034, 23.421], [4.862, 4.975, 21.218], [7.56, 5.159, 20.91], [2.168, 1.813, 21.055], [8.901, 10.288, 22.931], [2.801, 5.014, 16.275], [7.115, 0.475, 20.11], [6.505, 8.536, 24.948], [9.786, 1.535, 21.122], [7.529, 8.282, 20.84], [1.252, 1.54, 24.946], [1.527, 10.369, 19.798], [8.747, 6.786, 20.885], [0.272, 1.888, 13.597], [3.699, 5.036, 24.89], [8.945, 1.532, 24.891], [9.649, 9.728, 19.225], [6.222, 1.182, 17.115], [9.033, 1.384, 15.605], [6.737, 8.39, 17.254], [4.872, 1.04, 14.563], [7.28, 10.298, 14.865], [7.364, 1.793, 13.408], [10.376, 9.229, 14.166], [4.568, 3.161, 19.197], [3.576, 2.455, 16.402], [10.266, 6.935, 19.488], [2.304, 5.03, 20.943], [9.094, 0.444, 13.511], [0.219, 1.585, 16.104], [6.451, 1.294, 15.311], [3.502, 3.846, 17.431], [10.12, 3.483, 19.349], [0.637, 8.696, 19.514], [0.803, 3.262, 16.051], [2.119, 3.41, 18.765], [1.392, 8.334, 14.069], [2.602, 8.497, 15.351], [5.124, 4.664, 17.484], [6.375, 6.017, 15.628], [6.0, 6.864, 17.304], [1.521, 0.538, 15.515], [1.651, 7.247, 12.564], [6.515, 3.238, 15.393], [2.832, 1.668, 14.187]]}, "structure_after_r2SCAN": {"cell_angstrom": [10.5, 10.5, 30.0], "elements": "Si O O Si Si Si Si O O Si Si O Si O O O O O O Si O O Si O O O O Si O Si O Si O O O O O O Si O O O Si O Si O Si Si O Si O Si Si O O Si O O O O O O O Si O Si O O O O O O O O O Hf Hf Hf O O O Hf O Hf O Hf O Hf Hf Hf O O O Hf O O Hf Hf O O Hf Hf O O O Hf O O Hf O O Hf O O O O O Hf Hf O O Hf O O Hf O O Hf Hf O O O O O O O O O O O Hf O O O O O O O O O O O O O O O Yb W W W O W O O W O O O W O O O Yb", "tags": "00011000001101010111011001100101111101110100111110001101111001001010101012121222221222212211211211212121112211121121212211221222211121121121112211111111111111111111111111111", "positions_angstrom": [[0.76, 0.581, 5.745], [4.452, 4.374, 7.911], [8.65, 3.185, 6.634], [3.841, 2.409, 10.965], [10.049, 4.606, 10.414], [4.683, 7.5, 6.445], [5.706, 1.906, 5.838], [0.191, 9.733, 6.452], [2.17, 0.05, 5.093], [8.631, 1.666, 6.045], [6.156, 6.999, 10.392], [4.584, 6.926, 10.075], [9.533, 9.768, 7.594], [8.566, 4.949, 15.848], [4.379, 6.017, 5.832], [0.128, 3.344, 11.295], [1.183, 1.844, 6.67], [2.498, 9.979, 13.245], [8.809, 5.252, 11.228], [6.495, 2.037, 12.075], [5.341, 3.475, 5.573], [5.602, 10.003, 9.084], [7.454, 4.768, 11.931], [3.704, 10.429, 7.348], [3.813, 7.754, 7.8], [4.085, 9.736, 11.188], [0.702, 5.747, 10.597], [9.352, 4.511, 7.238], [2.787, 3.875, 5.934], [0.505, 3.351, 12.929], [4.206, 8.718, 5.454], [7.135, 4.745, 15.145], [10.168, 9.999, 9.024], [7.345, 4.824, 13.533], [6.413, 0.605, 11.317], [9.219, 0.019, 11.505], [7.197, 1.58, 5.295], [6.42, 8.466, 11.053], [3.21, 4.342, 8.959], [6.335, 5.801, 11.424], [8.646, 0.603, 7.288], [3.536, 3.907, 10.48], [1.56, 3.396, 6.882], [2.054, 3.38, 8.427], [3.288, 7.157, 9.178], [2.062, 3.266, 13.346], [1.002, 7.26, 11.012], [2.668, 10.339, 11.666], [2.145, 7.895, 10.027], [7.62, 7.162, 7.593], [9.89, 1.242, 5.052], [4.726, 0.668, 8.378], [5.646, 9.831, 10.7], [2.783, 1.463, 11.751], [8.622, 8.436, 7.59], [10.25, 9.751, 10.601], [7.095, 6.824, 9.088], [4.15, 1.575, 9.597], [4.936, 2.508, 12.17], [9.582, 4.357, 8.834], [0.354, 4.46, 6.603], [10.153, 8.137, 10.88], [4.675, 0.869, 5.118], [4.265, 4.461, 6.287], [1.306, 10.135, 10.904], [3.661, 10.243, 5.723], [2.563, 5.782, 8.813], [8.454, 5.859, 7.009], [0.845, 6.997, 15.079], [5.608, 1.663, 7.455], [7.225, 3.26, 11.319], [6.298, 7.531, 6.706], [4.381, 1.619, 21.242], [6.157, 1.634, 24.892], [4.185, 0.136, 19.06], [4.719, 1.633, 23.366], [5.573, 1.5, 19.139], [9.974, 5.128, 23.362], [5.831, 10.382, 23.079], [8.602, 5.127, 24.83], [3.305, 6.888, 22.887], [9.969, 1.632, 23.363], [6.983, 3.16, 19.535], [4.716, 8.634, 23.372], [3.303, 10.386, 22.884], [7.304, 10.381, 24.464], [8.563, 3.373, 22.879], [3.442, 6.843, 20.605], [7.307, 6.88, 24.464], [7.308, 3.378, 24.462], [4.272, 8.656, 21.256], [0.477, 5.777, 17.376], [3.346, 8.638, 24.844], [0.645, 5.239, 19.352], [10.405, 4.698, 13.599], [8.557, 6.883, 22.88], [3.297, 10.369, 20.751], [8.236, 10.101, 20.868], [0.905, 8.633, 24.891], [9.778, 5.171, 21.201], [2.054, 6.883, 24.469], [8.506, 3.543, 20.783], [5.84, 3.381, 23.071], [2.434, 6.373, 18.824], [7.188, 6.033, 18.494], [3.075, 3.418, 20.83], [0.591, 3.38, 23.071], [6.163, 5.129, 24.892], [0.304, 1.594, 19.653], [4.145, 7.38, 16.972], [9.793, 8.617, 21.308], [2.056, 3.38, 24.465], [0.252, 1.378, 17.615], [1.837, 8.202, 20.609], [0.583, 6.882, 23.078], [0.952, 8.514, 17.874], [0.581, 10.384, 23.078], [5.858, 4.867, 19.573], [2.052, 10.384, 24.468], [8.598, 8.632, 24.834], [5.006, 6.764, 19.31], [2.158, 7.102, 16.94], [3.347, 1.633, 24.84], [3.312, 3.379, 22.883], [10.403, 5.248, 15.497], [5.832, 6.883, 23.081], [0.91, 5.13, 24.891], [9.968, 8.633, 23.364], [4.723, 5.13, 23.367], [4.533, 5.051, 21.201], [7.264, 5.209, 21.009], [1.75, 1.997, 20.936], [8.554, 10.383, 22.877], [2.685, 5.172, 16.268], [6.812, 0.714, 20.36], [6.158, 8.632, 24.894], [9.443, 1.616, 21.161], [7.286, 8.417, 20.672], [0.905, 1.636, 24.893], [1.504, 10.391, 19.761], [8.409, 6.862, 20.775], [-0.23, 2.042, 13.658], [3.351, 5.131, 24.836], [8.597, 1.627, 24.837], [9.623, 10.203, 19.334], [6.282, 1.179, 17.256], [8.788, 1.486, 15.692], [6.665, 8.446, 17.301], [4.978, 1.071, 14.751], [7.271, 10.226, 14.915], [7.249, 1.81, 13.458], [10.358, 9.369, 14.15], [4.35, 3.233, 19.209], [3.476, 2.569, 16.342], [9.985, 7.04, 19.43], [1.993, 5.124, 20.893], [8.887, 0.39, 13.482], [0.075, 1.78, 15.885], [6.594, 1.302, 15.459], [3.358, 3.954, 17.407], [9.957, 3.489, 19.368], [0.423, 8.767, 19.572], [0.655, 3.456, 15.96], [1.96, 3.585, 18.665], [1.411, 8.528, 14.125], [2.493, 8.729, 15.534], [4.999, 4.782, 17.563], [6.295, 6.048, 15.701], [5.889, 6.926, 17.365], [1.418, 0.763, 15.296], [1.603, 7.495, 12.541], [6.547, 3.282, 15.517], [3.018, 1.648, 14.212]]}, "run_times": ["melt and quench of 2 cells with the learned potential PET-MAD, 64 runs (173 atoms): 2,274 to 6,916 s each on 4 vCPUs (AMD EPYC, Intel Xeon).", "r²SCAN relaxation in VASP, 128 runs (173 atoms): 1,358 to 14,206 s each on 16 vCPUs (AMD EPYC, Intel Xeon).", "HSE06 single point in VASP, 4 runs (173 atoms): 2,264 to 3,886 s each on 16 vCPUs (AMD EPYC, Intel Xeon)."]}